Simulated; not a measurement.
{"what": "The least recoil energy that knocks HfF off a surface, as in sputtering and in the ion step of plasma atomic layer etching", "surface": "bare amorphous HfO₂, then modified (O replaced by 2 F: 12 in the cell, or 10.0 per nm²)", "kick": "It's given to the group HfF, led by its Hf, with ligands that it shared with its neighbours, along the outward normal. All its atoms get the same velocity, whereas a real collision usually hits one. Of a recoil of the Hf alone, only 90% would be the motion of the group as a whole, so its threshold could be quite different.", "series": "Other records change the material, its ending, the modifier, its coverage, the kicked atoms or the angle.", "method": "Born–Oppenheimer molecular dynamics in plane-wave PAW DFT, with r²SCAN in VASP, a cutoff of 400 eV and no dipole correction. It has Γ alone, Gaussian smearing of 0.08 eV, whose free energy it follows, and the PAW files F, H, Hf_pv and O.", "search": "The kicked atoms are given one common velocity, and the rest start still, at 0 K. Velocity Verlet moves them on VASP's forces, with no thermostat and a time step that keeps each move under about 0.1 Å. As bonds stretch, the electrons are solved again from spin-polarised starts, and a lower state is taken. A trial near the threshold then goes back to about where that state became the lower. The energy that it still gains is added to the outward motion of the kicked atoms and their ligands. A trial ends once the leading atom has turned back, or has come clear, with whatever it carries, by 2.5 Å more than the covalent radii's sum and at least 4 Å, or by 0.8 Å less once it's over the whole slab and pulled by under 0.2 eV/Å. One that does neither in 1.6 ps or 700 steps, or that nears the slab's next image, counts as not leaving. One that is clear counts as leaving if it has energy to spare. That is its kinetic energy along the normal, less the binding that remains and the numerical drift of the total energy, of which a hot molecule, or one with atoms that weren't kicked, is charged only its rise's share. The binding comes from the slab and the fragment calculated apart, each neutral and as it stands. Kicks are tried until one that takes it off and one that doesn't lie within 6%. That assumes that a stronger kick never does less, which can fail where the atom runs into others or can take them with it. Where that seemed likely, a weaker kick was tried too.", "limits": "This is one site and one direction, and counts only the first flight. What leaves is taken to be neutral, and the electrons stay in their lowest state that was found. Their total spin is free to change, which a real flight may be too quick for, and would then cost more. There are no vibrations, which would spread the threshold, and no spin–orbit coupling, which would lower it for a heavy open-shell atom. It isn't the ion energy at which sputtering begins, since an ion passes on only part of its energy, and that has to be turned outwards.", "check_against_measurements": "Three thresholds in r²SCAN were checked against electron-beam damage. A threshold's largest part is the energy to free an atom, which was checked by 24 elements' cohesive energies, without zero-point or spin–orbit terms. In r²SCAN those are a mean of 0.36 eV (6%) off, and the differences between elements 0.51 eV (25%), of which 94% have the right sign. The three thresholds meet the marks that were set beforehand, and those differences miss theirs, of 20%. Neither check has a surface of this sort, so it's unchecked.", "slab": "Hf₂₈F₂₄H₆O₄₇, over 119 Å². The slab was cut from a glass that the learned potential PET-MAD-S 1.6 quenched from the melt, and that r²SCAN+rVV10 relaxed to zero stress. Its lower part is held, and carries three split water molecules. That potential placed the water, and annealed the slab, and r²SCAN+rVV10 then chose among several forms. Of the surface before its modification: This is one patch of 1.2 nm² of one glass, whose sites differ from each other and from other patches'. The modified layer is the lowest, in r²SCAN+rVV10 in our DFT code, of those that learned potentials proposed after 13,508 trial structures. A plasma leaves a layer that is less ordered, and often thicker. Its lattice is r²SCAN+rVV10's, from our DFT code. Its free atoms were relaxed in r²SCAN in VASP, to a largest force of 0.04 eV/Å.", "threshold_in_r²SCAN": {"eV": 18.1, "between_eV": [17.4, 18.36], "found": "where the spare energy vanishes, by interpolation", "the_Hf_leaves_just_above_it_as": "HfF₃O"}, "doubts": ["Some of these results are doubtful; see the notes after them."], "the_kicked_atoms": {"about": "In r²SCAN, before the kick. Bonds are judged by distance, up to 1.25 times the covalent radii's sum, but none is counted between a compound's cations, and only one for an H on a non-metal. Bader's charges scatter by about 0.1 e between like atoms.", "kicked_mass_Da": 197.5, "depth_of_the_Hf_under_the_highest_atom_Å": 3.39, "bonds_to_the_rest_Å": {"Hf–O": [1.99, 2.02, 2.12], "Hf–F": [2.05, 2.07], "F–Hf": [2.18]}, "bonds_within_the_group_Å": {"Hf–F": [2.02]}, "in_the_way": "Going straight, a kicked Hf would pass 3.11 Å from Hf 87. They're 3.49 Å apart at rest, and their covalent radii sum to 3.50. So it probably has to squeeze past, and the threshold may not be a measure of its bonds alone.", "Bader_charges_e": {"the_kicked_Hf": 2.7, "the_whole_group": 1.98, "mean_of_the_atoms_that_hold_it": {"F": -0.76, "Hf": 2.8, "O": -1.3}}, "the_slab's_gap_on_these_k_points_eV": 4.59}, "frozen_removal_energy": {"about": "The energy to take the kicked atoms far away with every atom frozen, theirs and the slab's, as single points on the r²SCAN structure. The slab and the free atoms are each neutral, and each the lowest that a few starting spins led to. The other methods start from r²SCAN's electronic states, and only rVV10 has long-range dispersion. Nothing relaxes, so it's more than a desorption energy.", "eV": {"r²SCAN": 20.65, "r²SCAN+rVV10": 21.05, "PBEsol": 20.45, "RPBE": 17.94, "HSE06": 20.4}, "the_methods": "agree that it costs energy", "spread_eV": 3.11, "spread_%_of_r²SCAN's": 15.1, "moments_in_r²SCAN_μB": {"free HfF": 1, "the slab that is left": 3.0}}, "trials_in_r²SCAN": [{"kick_eV": 17.4, "outcome": "HfF₃O comes clear, but would fall back", "after_fs": 391, "steps_calculated": 156, "highest_rise_of_the_group's_centre_Å": 6.76, "binding_that_remains_eV": 2.49, "spare_eV": -1.18, "drift_of_the_total_energy_%_of_the_kick": 5.3}, {"kick_eV": 18.36, "outcome": "HfF₃O leaves", "after_fs": 366, "steps_calculated": 150, "highest_rise_of_the_group's_centre_Å": 7.05, "binding_that_remains_eV": 1.81, "spare_eV": 0.46, "gained_by_changes_of_spin_state_eV": 0.01, "drift_of_the_total_energy_%_of_the_kick": 4.2}, {"kick_eV": 20.75, "outcome": "HfF₃O leaves", "after_fs": 281, "steps_calculated": 127, "highest_rise_of_the_group's_centre_Å": 6.65, "binding_that_remains_eV": 1.63, "spare_eV": 2.56, "gained_by_changes_of_spin_state_eV": 0.04, "drift_of_the_total_energy_%_of_the_kick": 3.6}, {"kick_eV": 29.2, "outcome": "HfF₃O leaves", "after_fs": 201, "steps_calculated": 108, "highest_rise_of_the_group's_centre_Å": 6.89, "kinetic_energy_along_the_normal_eV": 10.88, "binding_that_remains_eV": 1.41, "spare_eV": 9.11, "gained_by_changes_of_spin_state_eV": 0.01, "drift_of_the_total_energy_%_of_the_kick": 1.8}], "the_slowest_flight_that_left": {"about": "In r²SCAN, after the kick of 18.36 eV. The rise, the kinetic energy and the pull are along the normal, for the centre of mass of the kicked atoms with any ligands that hung on them, less any that have broken away. Their moment is that within the PAW spheres, which hold only part of it.", "columns": ["fs", "rise_Å", "kinetic_energy_eV", "the_cell's_potential_energy_eV", "pull_back_eV_per_Å", "moment_μB"], "rows": [[13.82, 0.57, 16.14, 1.97, 6.58, 0.0], [25.42, 1.01, 12.93, 4.16, 7.7, 0.0], [41.31, 1.53, 9.14, 6.25, 6.58, 0.0], [60.59, 2.05, 6.52, 7.38, 2.59, 0.0], [80.94, 2.56, 5.97, 8.0, 2.53, 0.0], [102.47, 3.04, 4.18, 9.0, 3.88, 0.0], [129.86, 3.53, 3.0, 9.85, -1.03, 0.0], [157.31, 4.02, 3.19, 9.99, 1.54, 0.0], [187.69, 4.53, 2.78, 9.91, 0.22, 0.0], [219.02, 5.02, 2.16, 10.77, 0.49, 0.0], [255.69, 5.51, 1.51, 10.09, 0.17, 0.0], [296.16, 6.01, 1.84, 10.84, -2.59, 0.0], [330.32, 6.5, 2.12, 12.07, -0.1, 0.01], [363.22, 7.0, 2.52, 12.25, 1.61, 0.0]], "hardest_pull_eV_per_Å": 7.72, "at_a_rise_of_Å": 1.1, "as_HfF₃O_comes_clear": {"angle_from_the_normal_deg": 13, "kinetic_energy_of_its_sideways_motion_eV": 0.13, "kinetic_energy_of_its_rotation_and_vibration_eV": 1.52, "kinetic_energy_of_the_slab_eV": 2.42}}, "tests_of_the_method": {"The frozen removal energy in r²SCAN on a shifted 2×2 mesh": {"eV": 20.65, "difference_eV": 0.0, "difference_%": 0.0}}, "structure": {"about": "In Å, with atoms counted from 0.", "cell": [[11.045, 0.0, 0.0], [-0.301, 10.819, 0.0], [0.0, 0.0, 26.7]], "symbols": ["O", "O", "O", "Hf", "Hf", "O", "O", "O", "Hf", "O", "Hf", "Hf", "O", "O", "O", "O", "O", "Hf", "O", "Hf", "Hf", "O", "O", "O", "O", "O", "O", "Hf", "O", "O", "Hf", "O", "Hf", "Hf", "O", "Hf", "O", "O", "O", "Hf", "O", "H", "H", "O", "H", "H", "O", "H", "H", "O", "Hf", "O", "O", "O", "O", "O", "Hf", "Hf", "O", "Hf", "O", "O", "O", "Hf", "O", "Hf", "Hf", "Hf", "Hf", "Hf", "O", "O", "O", "F", "F", "F", "F", "F", "F", "F", "F", "O", "F", "F", "F", "F", "O", "Hf", "Hf", "O", "Hf", "Hf", "O", "F", "F", "F", "F", "F", "F", "F", "F", "F", "F", "F", "F"], "positions": [[4.261, 1.958, 4.916], [9.528, 8.735, 4.066], [10.165, 4.413, 4.75], [1.026, 4.792, 4.981], [-0.088, 9.996, 4.558], [4.146, 7.474, 2.655], [6.901, 8.256, 4.61], [1.971, 3.436, 3.627], [3.057, 7.979, 4.209], [5.046, 4.194, 6.951], [2.333, 1.742, 4.914], [5.618, 2.347, 6.356], [9.872, 0.572, 5.287], [7.57, 2.533, 5.751], [1.544, 9.102, 3.87], [0.983, 5.385, 6.872], [2.018, 6.307, 4.3], [8.725, 8.243, 5.782], [9.403, 6.454, 6.39], [8.717, 4.309, 6.109], [5.617, 9.168, 6.042], [10.53, 9.066, 6.431], [4.279, 2.08, 8.061], [5.564, 0.263, 6.567], [1.72, 0.124, 5.932], [3.958, 7.954, 6.117], [6.887, 7.56, 6.973], [8.797, 1.012, 6.78], [7.66, 9.826, 6.836], [9.74, 2.813, 7.216], [-0.152, 6.857, 7.828], [7.726, 4.499, 7.956], [0.732, 10.249, 7.7], [0.517, 3.438, 7.92], [1.548, 3.061, 6.13], [6.206, 5.764, 7.69], [1.466, 8.172, 7.661], [6.846, 1.814, 8.203], [5.192, 9.052, 8.168], [3.387, 7.977, 8.179], [6.962, 5.309, 5.578], [6.879, 6.044, 4.958], [6.892, 8.544, 3.691], [1.034, 0.885, 3.479], [0.503, 1.544, 3.021], [2.618, 3.776, 3.006], [4.565, 9.685, 4.312], [4.377, 10.627, 4.22], [3.936, 6.808, 2.0], [4.213, 6.156, 8.311], [4.022, 3.983, 8.799], [9.411, 8.072, 8.736], [9.989, 0.188, 8.246], [10.349, 5.03, 8.688], [5.733, 4.357, 9.621], [2.828, 10.222, 8.551], [5.147, 0.327, 8.648], [7.404, 8.666, 8.764], [1.059, 1.429, 8.322], [7.386, 3.257, 9.528], [6.876, 6.822, 9.419], [0.398, 9.842, 9.814], [4.442, 0.35, 10.554], [10.817, 1.087, 9.928], [8.313, 4.641, 10.713], [10.37, 4.858, 10.704], [10.177, 8.371, 10.708], [7.539, 6.504, 11.337], [7.849, 9.828, 12.615], [5.287, 1.041, 12.365], [9.565, 6.609, 11.528], [0.279, 3.079, 9.96], [8.05, 8.597, 10.784], [6.305, 2.035, 10.792], [6.69, 10.441, 9.532], [9.761, 9.014, 12.654], [1.175, 2.4, 13.776], [3.404, 1.701, 12.584], [8.043, 9.999, 14.464], [5.289, 0.613, 14.192], [7.169, 11.767, 12.639], [1.394, 1.003, 11.194], [9.26, 10.798, 11.228], [8.976, 2.066, 10.018], [10.498, 3.314, 12.156], [2.095, 4.51, 8.815], [0.461, 6.902, 9.93], [4.769, 5.153, 12.874], [2.363, 10.201, 10.689], [2.965, 8.159, 10.192], [1.646, 2.898, 12.033], [2.079, 6.723, 11.293], [12.219, 4.977, 11.61], [7.417, 7.819, 13.009], [4.943, 5.502, 14.682], [3.185, 6.641, 12.984], [3.069, 4.096, 13.063], [3.375, -0.913, 12.469], [6.85, 5.189, 12.789], [3.637, 5.433, 10.853], [3.205, 3.015, 10.47], [5.844, 9.876, 12.16], [5.392, 3.188, 12.755], [5.462, 6.751, 11.755], [0.98, 8.321, 11.97]], "held_atoms": [0, 1, 2, 3, 4, 5, 6, 7, 8, 9, 10, 11, 12, 13, 14, 15, 16, 17, 18, 19, 20, 21, 22, 23, 24, 25, 26, 27, 28, 29, 30, 31, 32, 33, 34, 35, 36, 37, 38, 39, 40, 41, 42, 43, 44, 45, 46, 47, 48], "kicked_atoms": [91, 95], "direction_of_the_kick": [0, 0, 1], "moves_of_over_0.2_Å_by_the_end_of_the_trial_at_18.36_eV": {"O 52": [0.05, -0.14, 0.17], "O 55": [0.06, 0.22, 0.0], "O 60": [-0.01, -0.03, 0.27], "O 62": [0.2, 0.15, 0.06], "O 64": [0.12, -0.3, 0.16], "Hf 65": [0.15, 0.19, -0.13], "Hf 67": [-0.18, -0.52, 0.1], "Hf 68": [0.29, -0.08, 0.02], "Hf 69": [0.22, -0.35, 0.27], "O 70": [-0.29, -0.11, -0.22], "O 71": [-0.59, 0.0, 0.08], "O 72": [0.28, 0.55, -0.15], "F 73": [-0.11, 0.39, 0.57], "F 75": [0.39, -0.1, -0.14], "F 76": [-0.45, 0.72, -0.69], "F 77": [0.21, 0.14, 0.56], "F 78": [0.37, -0.37, 0.02], "F 79": [0.5, -0.58, 0.12], "F 80": [0.14, -0.12, 0.12], "O 81": [0.36, 0.26, -0.02], "F 82": [0.29, 0.41, 0.61], "F 83": [-0.29, -0.39, 0.05], "F 84": [1.97, 1.51, -0.99], "O 86": [-0.19, 0.01, -0.09], "Hf 87": [0.63, -0.48, 1.16], "Hf 88": [0.23, 0.11, -0.09], "Hf 90": [0.65, 0.03, 0.01], "Hf 91": [-1.08, -0.13, 7.36], "O 92": [1.06, 0.69, 5.95], "F 93": [0.07, -0.05, -0.38], "F 94": [0.26, -0.35, 1.13], "F 95": [-3.42, 0.19, 4.12], "F 96": [0.46, 0.35, 0.14], "F 97": [0.39, 0.22, 0.02], "F 98": [0.43, -0.16, 0.74], "F 99": [-4.1, 0.3, 8.86], "F 100": [0.41, 0.52, 0.23], "F 101": [0.21, -0.05, -0.16], "F 102": [0.25, -0.44, 1.2], "F 103": [-0.12, -0.76, 0.73], "F 104": [0.96, -0.3, 7.46]}}, "notes_on_the_results": {"doubts": ["At 17.4 eV, HfF₃O came clear with no moment, though it has an odd number of electrons when neutral. So it's probably an ion there, and the binding that remains, 2.49 eV (14% of the kick), includes the cost of making it neutral. As an ion, it may leave after a weaker kick."]}, "run_times": ["r²SCAN relaxation in VASP (105 atoms): 699 s on 32 vCPUs (Intel Xeon).", "single point in VASP (r²SCAN), 8 runs (100 to 105 atoms): 125 to 9,220 s each on 32 vCPUs (AMD EPYC, Intel Xeon).", "single points of a free atom or molecule in VASP, in several spin states (r²SCAN), 5 runs (2 to 5 atoms): 223 to 447 s each on 16 vCPUs (AMD EPYC, Intel Xeon).", "a leg of a r²SCAN trajectory in VASP, 13 runs (105 atoms): 3,615 to 5,116 s each on 32 vCPUs (AMD EPYC, Intel Xeon).", "single points in VASP (r²SCAN, r²SCAN+rVV10, PBEsol, RPBE), 2 runs (103 to 105 atoms): 135 to 618 s each on 32 vCPUs (AMD EPYC, Intel Xeon).", "single points of a free atom or molecule in VASP, in several spin states (r²SCAN, r²SCAN+rVV10, PBEsol, RPBE) (2 atoms): 293 s on 16 vCPUs (AMD EPYC).", "r²SCAN single point in VASP, with Bader's charges by critic2 (105 atoms): 156 s on 32 vCPUs (AMD EPYC).", "single points in VASP (r²SCAN, HSE06), 2 runs (103 to 105 atoms): 863 to 1,908 s each on 32 vCPUs (AMD EPYC, Intel Xeon).", "single points of a free atom or molecule in VASP, in several spin states (r²SCAN, HSE06) (2 atoms): 310 s on 16 vCPUs (Intel Xeon)."]}